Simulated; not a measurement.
{"material": "Pt on InAs(001)", "family": "semiconductors under one contact", "design": {"semiconductor": "InAs", "face": "(001)", "contact": "Pt"}, "name": "Pt on InAs(001)", "semiconductor": "InAs", "semiconductor_face": "(001)", "contact": "Pt", "contact_structure": "fcc", "contact_space_group": "Fm-3m", "spin": "none, so any magnetic order is left out", "terminating_element": null, "segregated_element": null, "method": "Periodic cells of alternating semiconductor and contact, each with two interfaces and its own orientation of the contact, which takes the strain. The learned potential PET-MAD chose each cell's endings and arrangement. Our DFT code then relaxed all but the semiconductor's middle in r²SCAN (PAW, 480 eV). A barrier joins r²SCAN's Fermi level to the bulk's HSE06 band edges through the electrostatic potential in that middle, with spin–orbit coupling in the valence edge. It and the interface energy are means of the cell's two interfaces. The interface energy is against the bulk semiconductor and the strained contact, whose strain energy is the learned potential's, at the chemical potentials given, which are in the middle of any range that is left free, and against the pure element for any added atoms. That with no reservoir has each cell at the potentials that favour it least, of those that the two crystals allow. A relaxation has settled once its forces are under 0.12 eV/Å and the next step promises under 0.03 eV, or once they are under 0.35 eV/Å and two steps have gained under 0.03 eV.", "check_against_measurements": {"summary": "The calculated electron barriers were compared with 84 published values, for cleanly laid metals and a few silicides on 16 semiconductors, and their difference between two semiconductors under one contact was 0.42 eV off (root mean square), or 0.38 eV without two partly finished cases. Diamond, SiC, GaN and ZnO were then set aside, as their barriers had been 0.6 to 1.2 eV off in separate checks of changing the contact, and on the other eleven it was 0.30 eV off, against 0.58 eV for predicting none, with barriers that were 0.16 eV too low on average, and nearly 0.4 eV on ZnS, ZnTe and CdTe. The difference between two contacts on one III–V crystal was worse than predicting none, and so was that between two nitrides or other such compounds on Si or Ge. On Ge, counting a later comparison, six of the seven contacts that were calculated under 0.35 eV measure 0.49 to 0.60. The ordered alloys, InAs, GaSb, AlSb, AlP, BP, BAs, BeTe, CdSe, the polar faces of CdS, compound contacts on any of these but Si and Ge, hole barriers, interface energies and the effect of changing the face are unchecked.", "properties": {"electron barrier": {"bar": "missed, with an error in a change of 0.42 eV, against a bar of 0.40 and 1.50 for predicting no change, once two partly finished cases are counted", "least_change_taken_as_resolved": "0.45 eV"}}, "failed": {"a barrier's change between two contacts on one III–V crystal": "an error in a change of 0.22 eV, against a bar of 0.40 and 0.17 for predicting no change", "a barrier's change between two nitrides or other such compounds on Si or Ge": "an error in a change of 0.36 eV, against a bar of 0.40 and 0.26 for predicting no change"}}, "notes": ["arsenic's chemical potential is against its layers as r²SCAN relaxed them, which lie much further apart than in grey arsenic", "every interface is clean and at 0 K; the search lets the outer 3 to 4 Å of each crystal mix, which for a reactive metal can take up most or all of the contact, as that may be only 11 Å thick", "the search is short and can miss the lowest arrangement, and the barriers have no image lowering or band bending", "the k-mesh is shifted to leave out the zone's centre, so states at a band's very edge aren't sampled; a negative barrier means that the Fermi level lies in the band, and its size is rough", "VASP supplied the band edges' small steps from the k-mesh to the true extrema, and the spin–orbit shift"], "caution": "Some of these results are doubtful; see the notes after them.", "electron_barrier_eV": -0.35, "hole_barrier_eV": 0.6, "hse06_band_gap_eV": 0.25, "interface_energy_J_per_m2": -0.12, "interface_energy_with_no_reservoir_J_per_m2": 0.06, "values_are": "means over the cells", "cells_without_a_result": 0, "barrier_standard_error_eV": 0.08, "barrier_standard_error_is": "from the 0.14 eV by which such a contact's cells usually scatter", "chemical_potentials_against_the_elements_eV": {"In": -0.39, "As": -0.39, "Pt": 0.0}, "cells": [{"contact_face": "(100)", "contact_strains_percent": [3.4, 3.4], "area_angstrom2": 74.6, "formula": "As37In32Pt60", "electron_barrier_eV": -0.27, "hole_barrier_eV": 0.51, "interface_energy_J_per_m2": -0.09, "k_mesh": [4, 4, 1], "largest_force_eV_per_angstrom": 0.089, "relaxation_settled": true, "thickest_mixed_layer_angstrom": 6.1, "contact_atoms": 60, "contact_atoms_over_3.6_angstrom_from_the_semiconductors": 19, "structure_from_the_learned_potential": {"lattice_angstrom": [[8.638, 0.0, 0.0], [0.0, 8.638, 0.0], [1.317, -2.682, 38.242]], "species": ["Pt", "Pt", "As", "Pt", "Pt", "As", "Pt", "Pt", "Pt", "Pt", "As", "As", "Pt", "In", "As", "As", "Pt", "Pt", "Pt", "Pt", "In", "As", "In", "Pt", "Pt", "In", "Pt", "Pt", "As", "As", "In", "In", "In", "In", "As", "As", "As", "As", "In", "In", "In", "In", "As", "As", "As", "As", "In", "In", "In", "In", "As", "As", "As", "As", "In", "In", "In", "In", "As", "As", "As", "As", "In", "In", "In", "In", "As", "As", "As", "As", "In", "In", "In", "In", "As", "As", "As", "As", "In", "In", "In", "In", "Pt", "Pt", "Pt", "As", "Pt", "Pt", "Pt", "As", "Pt", "As", "As", "Pt", "Pt", "Pt", "Pt", "Pt", "Pt", "Pt", "Pt", "Pt", "Pt", "Pt", "Pt", "Pt", "Pt", "Pt", "Pt", "Pt", "Pt", "Pt", "Pt", "Pt", "Pt", "Pt", "Pt", "Pt", "Pt", "Pt", "Pt", "Pt", "Pt", "Pt", "Pt", "Pt", "Pt", "Pt", "Pt"], "cartesian_positions_angstrom": [[0.893, 2.131, -16.289], [6.531, 4.837, -16.381], [6.311, 7.549, -16.302], [3.73, 4.958, -16.154], [0.937, 7.834, -15.945], [5.878, 2.463, -16.127], [3.712, 7.911, -15.948], [0.829, 4.959, -15.979], [3.551, 2.202, -15.718], [7.464, 0.867, -15.23], [2.459, 6.301, -14.558], [1.745, 3.264, -14.354], [5.408, 6.353, -14.255], [7.504, 4.456, -14.044], [3.96, 0.618, -13.894], [0.096, 8.229, -13.55], [6.094, 0.242, -12.914], [8.554, 2.25, -12.889], [2.191, 0.081, -12.329], [7.433, 6.537, -12.309], [4.312, 5.552, -11.918], [0.056, 4.55, -11.514], [6.442, 2.101, -10.946], [4.448, 8.321, -10.862], [8.456, 0.134, -10.828], [1.892, 2.189, -10.746], [2.201, 4.802, -10.277], [6.5, 4.717, -10.266], [2.195, 7.336, -10.162], [6.536, 7.301, -10.047], [4.358, 4.326, -8.676], [0.008, 4.404, -8.524], [0.106, 8.646, -8.256], [4.183, 8.521, -8.234], [4.318, 6.329, -6.836], [4.307, 2.193, -6.975], [0.004, 6.464, -6.838], [0.01, 2.25, -6.901], [6.478, 2.16, -5.344], [6.478, 6.478, -5.344], [2.16, 2.16, -5.344], [2.16, 6.478, -5.344], [6.478, 4.319, -3.818], [6.478, 0.0, -3.818], [2.16, 4.319, -3.818], [2.16, 0.0, -3.818], [0.0, 0.0, -2.29], [0.0, 4.319, -2.29], [4.319, 0.0, -2.29], [4.319, 4.319, -2.29], [0.0, 2.16, -0.764], [0.0, 6.478, -0.764], [4.319, 2.16, -0.764], [4.319, 6.478, -0.764], [2.16, 6.478, 0.764], [2.16, 2.16, 0.764], [6.478, 6.478, 0.764], [6.478, 2.16, 0.764], [2.16, 0.0, 2.29], [2.16, 4.319, 2.29], [6.478, 0.0, 2.29], [6.478, 4.319, 2.29], [4.319, 4.319, 3.818], [4.319, 0.0, 3.818], [0.0, 4.319, 3.818], [0.0, 0.0, 3.818], [4.319, 6.478, 5.344], [4.319, 2.16, 5.344], [0.0, 6.478, 5.344], [0.0, 2.16, 5.344], [6.478, 2.16, 6.856], [6.478, 6.511, 6.838], [2.159, 2.168, 6.888], [2.159, 6.455, 6.858], [2.16, 8.614, 8.391], [6.474, 4.34, 8.361], [6.478, 0.013, 8.408], [2.154, 4.324, 8.45], [0.001, 8.395, 9.909], [4.317, 8.397, 9.911], [8.588, 4.594, 9.956], [4.356, 4.599, 9.952], [8.53, 6.533, 11.828], [4.412, 6.53, 11.827], [6.474, 4.279, 11.911], [2.152, 2.036, 11.872], [4.186, 0.786, 12.354], [0.119, 0.78, 12.352], [3.785, 3.77, 12.442], [6.478, 1.938, 12.463], [0.528, 3.778, 12.448], [2.153, 6.636, 12.527], [6.474, 6.664, 13.121], [2.151, 8.204, 14.299], [2.15, 2.304, 14.33], [2.15, 5.14, 14.374], [5.021, 5.165, 14.485], [7.926, 5.173, 14.494], [7.877, 2.312, 14.512], [5.02, 8.067, 14.52], [5.076, 2.314, 14.51], [7.941, 8.063, 14.532], [6.462, 3.752, 16.443], [6.478, 0.883, 16.443], [6.473, 6.618, 16.426], [3.546, 3.74, 16.357], [3.545, 0.888, 16.335], [3.55, 6.613, 16.358], [0.732, 3.746, 16.375], [0.764, 0.898, 16.37], [0.778, 6.609, 16.375], [4.975, 2.329, 18.267], [5.004, 8.034, 18.23], [5.003, 5.219, 18.276], [2.155, 2.358, 18.296], [2.188, 8.066, 18.271], [2.15, 5.188, 18.303], [7.959, 2.342, 18.297], [7.965, 8.03, 18.224], [7.926, 5.202, 18.283], [3.644, 0.868, 20.158], [3.667, 6.601, 20.22], [3.559, 3.794, 20.217], [0.764, 0.847, 20.102], [0.739, 6.633, 20.218], [0.719, 3.851, 20.319], [6.425, 0.79, 19.999], [6.566, 6.656, 20.349], [6.396, 3.799, 20.105]]}, "structure_relaxed_in_r2scan": {"lattice_angstrom": [[8.638, 0.0, 0.0], [0.0, 8.638, 0.0], [1.362, -2.657, 38.212]], "species": ["Pt", "Pt", "As", "Pt", "Pt", "As", "Pt", "Pt", "Pt", "Pt", "As", "As", "Pt", "In", "As", "As", "Pt", "Pt", "Pt", "Pt", "In", "As", "In", "Pt", "Pt", "In", "Pt", "Pt", "As", "As", "In", "In", "In", "In", "As", "As", "As", "As", "In", "In", "In", "In", "As", "As", "As", "As", "In", "In", "In", "In", "As", "As", "As", "As", "In", "In", "In", "In", "As", "As", "As", "As", "In", "In", "In", "In", "As", "As", "As", "As", "In", "In", "In", "In", "As", "As", "As", "As", "In", "In", "In", "In", "Pt", "Pt", "Pt", "As", "Pt", "Pt", "Pt", "As", "Pt", "As", "As", "Pt", "Pt", "Pt", "Pt", "Pt", "Pt", "Pt", "Pt", "Pt", "Pt", "Pt", "Pt", "Pt", "Pt", "Pt", "Pt", "Pt", "Pt", "Pt", "Pt", "Pt", "Pt", "Pt", "Pt", "Pt", "Pt", "Pt", "Pt", "Pt", "Pt", "Pt", "Pt", "Pt", "Pt", "Pt", "Pt"], "cartesian_positions_angstrom": [[0.887, 2.015, -16.334], [6.437, 4.812, -16.454], [6.354, 7.616, -16.352], [3.692, 4.974, -16.214], [0.878, 7.849, -16.053], [5.911, 2.46, -16.087], [3.658, 7.924, -15.98], [0.814, 4.94, -16.028], [3.552, 2.238, -15.78], [7.481, 0.893, -15.075], [2.378, 6.331, -14.619], [1.643, 3.226, -14.447], [5.372, 6.492, -14.327], [7.489, 4.687, -14.124], [3.879, 0.654, -13.94], [0.153, 8.219, -13.488], [5.982, 0.331, -12.882], [8.41, 2.488, -12.871], [2.267, -0.037, -12.25], [7.361, 6.616, -12.294], [4.353, 5.706, -11.933], [0.051, 4.648, -11.566], [6.326, 2.174, -10.938], [4.464, 8.358, -10.758], [8.323, 0.292, -10.969], [1.766, 2.208, -10.862], [2.196, 4.802, -10.297], [6.543, 4.748, -10.241], [2.25, 7.355, -10.052], [6.584, 7.371, -9.981], [4.338, 4.328, -8.732], [0.042, 4.354, -8.525], [0.192, 8.587, -8.38], [4.195, 8.496, -8.143], [4.325, 6.272, -6.808], [4.31, 2.214, -6.957], [0.006, 6.443, -6.849], [0.025, 2.178, -6.921], [6.478, 2.16, -5.344], [6.478, 6.478, -5.344], [2.16, 2.16, -5.344], [2.16, 6.478, -5.344], [6.478, 4.319, -3.818], [6.478, 0.0, -3.818], [2.16, 4.319, -3.818], [2.16, 0.0, -3.818], [0.0, 0.0, -2.29], [0.0, 4.319, -2.29], [4.319, 0.0, -2.29], [4.319, 4.319, -2.29], [0.0, 2.16, -0.764], [0.0, 6.478, -0.764], [4.319, 2.16, -0.764], [4.319, 6.478, -0.764], [2.16, 6.478, 0.764], [2.16, 2.16, 0.764], [6.478, 6.478, 0.764], [6.478, 2.16, 0.764], [2.16, 0.0, 2.29], [2.16, 4.319, 2.29], [6.478, 0.0, 2.29], [6.478, 4.319, 2.29], [4.319, 4.319, 3.818], [4.319, 0.0, 3.818], [0.0, 4.319, 3.818], [0.0, 0.0, 3.818], [4.319, 6.478, 5.344], [4.319, 2.16, 5.344], [0.0, 6.478, 5.344], [0.0, 2.16, 5.344], [6.478, 2.141, 6.861], [6.477, 6.509, 6.856], [2.16, 2.174, 6.905], [2.161, 6.453, 6.88], [2.164, 8.617, 8.405], [6.47, 4.324, 8.341], [6.47, 0.007, 8.44], [2.155, 4.326, 8.48], [0.009, 8.388, 9.956], [4.304, 8.39, 9.986], [8.56, 4.568, 9.98], [4.38, 4.563, 9.992], [8.53, 6.514, 11.856], [4.401, 6.504, 11.871], [6.466, 4.295, 11.939], [2.164, 2.11, 11.82], [4.176, 0.801, 12.441], [0.132, 0.815, 12.39], [3.848, 3.76, 12.528], [6.475, 1.942, 12.483], [0.449, 3.748, 12.498], [2.143, 6.647, 12.579], [6.47, 6.662, 13.198], [2.153, 8.245, 14.299], [2.138, 2.328, 14.325], [2.142, 5.116, 14.378], [5.043, 5.157, 14.564], [7.921, 5.168, 14.546], [7.866, 2.319, 14.567], [5.07, 8.102, 14.589], [5.111, 2.329, 14.587], [7.937, 8.094, 14.562], [6.493, 3.74, 16.479], [6.504, 0.896, 16.499], [6.509, 6.635, 16.438], [3.516, 3.731, 16.368], [3.528, 0.908, 16.339], [3.522, 6.625, 16.316], [0.738, 3.732, 16.394], [0.771, 0.904, 16.381], [0.795, 6.619, 16.355], [4.965, 2.348, 18.262], [4.995, 8.027, 18.162], [5.006, 5.235, 18.188], [2.137, 2.353, 18.334], [2.19, 8.059, 18.226], [2.156, 5.191, 18.265], [7.956, 2.323, 18.341], [7.981, 8.039, 18.232], [7.942, 5.216, 18.248], [3.635, 0.854, 20.101], [3.724, 6.616, 20.115], [3.577, 3.818, 20.142], [0.791, 0.802, 20.103], [0.752, 6.624, 20.153], [0.706, 3.842, 20.277], [6.359, 0.747, 19.961], [6.589, 6.674, 20.374], [6.386, 3.863, 20.047]]}}, {"contact_face": "(100)", "contact_strains_percent": [-2.0, -2.0], "area_angstrom2": 37.3, "formula": "As18In16Pt34", "electron_barrier_eV": -0.35, "hole_barrier_eV": 0.6, "interface_energy_J_per_m2": -0.1, "k_mesh": [4, 4, 1], "largest_force_eV_per_angstrom": 0.073, "relaxation_settled": true, "thickest_mixed_layer_angstrom": 3.7, "contact_atoms": 34, "contact_atoms_over_3.6_angstrom_from_the_semiconductors": 15, "structure_from_the_learned_potential": {"lattice_angstrom": [[4.319, 4.319, 0.0], [-4.319, 4.319, 0.0], [-2.421, -1.704, 39.239]], "species": ["Pt", "Pt", "Pt", "Pt", "Pt", "Pt", "As", "Pt", "As", "Pt", "In", "In", "As", "As", "In", "In", "As", "As", "In", "In", "As", "As", "In", "In", "As", "As", "In", "In", "As", "As", "In", "In", "As", "As", "In", "In", "As", "As", "Pt", "In", "In", "Pt", "As", "Pt", "Pt", "Pt", "Pt", "As", "Pt", "Pt", "Pt", "Pt", "Pt", "Pt", "Pt", "Pt", "Pt", "Pt", "Pt", "Pt", "Pt", "Pt", "Pt", "Pt", "Pt", "Pt", "Pt", "Pt"], "cartesian_positions_angstrom": [[-3.541, 3.533, -16.14], [1.554, 1.79, -16.077], [-0.99, 2.619, -16.006], [-0.123, 5.174, -15.999], [2.5, 4.345, -15.72], [1.581, 6.37, -13.955], [0.024, 8.477, -13.966], [-1.473, 6.572, -13.81], [-0.053, 4.631, -13.665], [0.065, 2.222, -13.425], [-1.875, 2.134, -11.482], [1.861, 2.162, -11.385], [-2.161, 4.287, -9.952], [2.164, 4.332, -9.918], [-0.009, 4.344, -8.395], [0.009, 8.604, -8.389], [0.004, 2.156, -6.895], [-0.001, 6.472, -6.855], [-2.16, 2.16, -5.344], [2.16, 2.16, -5.344], [-2.16, 4.319, -3.818], [2.16, 4.319, -3.818], [4.319, 4.319, -2.29], [0.0, 4.319, -2.29], [0.0, 2.16, -0.764], [0.0, 6.478, -0.764], [-2.16, 2.16, 0.764], [2.16, 2.16, 0.764], [-2.16, 4.319, 2.29], [2.16, 4.319, 2.29], [4.319, 4.319, 3.818], [0.0, 4.319, 3.818], [0.0, 2.16, 5.344], [0.0, 6.478, 5.344], [2.179, 6.468, 6.887], [-2.188, 6.468, 6.838], [-2.123, 4.34, 8.401], [2.343, 4.271, 8.473], [0.121, 8.246, 9.659], [-0.247, 5.578, 10.001], [0.171, 2.082, 10.676], [1.888, 4.114, 10.923], [-2.679, 3.525, 11.535], [-0.599, 4.442, 12.427], [-1.554, 1.772, 12.8], [-0.043, 6.977, 13.005], [-3.226, 5.307, 13.058], [1.873, 3.517, 13.337], [0.923, 5.247, 14.942], [0.062, 2.689, 14.968], [3.539, 4.435, 15.043], [-2.498, 3.492, 15.058], [-1.622, 6.081, 15.119], [-3.382, 5.234, 17.106], [0.068, 6.959, 17.096], [-0.793, 4.364, 17.083], [-1.647, 1.789, 17.067], [1.786, 3.539, 17.084], [3.529, 4.396, 19.125], [-1.666, 6.109, 19.132], [-2.511, 3.492, 19.135], [0.916, 5.226, 19.118], [0.073, 2.649, 19.125], [1.78, 3.521, 21.144], [-3.401, 5.247, 21.173], [0.084, 6.963, 21.133], [-0.795, 4.349, 21.196], [-1.654, 1.798, 21.187]]}, "structure_relaxed_in_r2scan": {"lattice_angstrom": [[4.319, 4.319, 0.0], [-4.319, 4.319, 0.0], [-2.454, -1.721, 39.204]], "species": ["Pt", "Pt", "Pt", "Pt", "Pt", "Pt", "As", "Pt", "As", "Pt", "In", "In", "As", "As", "In", "In", "As", "As", "In", "In", "As", "As", "In", "In", "As", "As", "In", "In", "As", "As", "In", "In", "As", "As", "In", "In", "As", "As", "Pt", "In", "In", "Pt", "As", "Pt", "Pt", "Pt", "Pt", "As", "Pt", "Pt", "Pt", "Pt", "Pt", "Pt", "Pt", "Pt", "Pt", "Pt", "Pt", "Pt", "Pt", "Pt", "Pt", "Pt", "Pt", "Pt", "Pt", "Pt"], "cartesian_positions_angstrom": [[-3.53, 3.572, -16.133], [1.572, 1.812, -16.098], [-0.977, 2.637, -16.01], [-0.103, 5.188, -15.999], [2.508, 4.36, -15.718], [1.544, 6.415, -13.95], [-0.021, 8.47, -13.957], [-1.465, 6.515, -13.816], [-0.017, 4.609, -13.662], [0.045, 2.206, -13.428], [-1.858, 2.131, -11.476], [1.843, 2.153, -11.391], [-2.166, 4.284, -9.927], [2.164, 4.325, -9.905], [-0.008, 4.341, -8.388], [0.005, 8.602, -8.377], [0.002, 2.156, -6.882], [-0.003, 6.469, -6.844], [-2.16, 2.16, -5.344], [2.16, 2.16, -5.344], [-2.16, 4.319, -3.818], [2.16, 4.319, -3.818], [4.319, 4.319, -2.29], [0.0, 4.319, -2.29], [0.0, 2.16, -0.764], [0.0, 6.478, -0.764], [-2.16, 2.16, 0.764], [2.16, 2.16, 0.764], [-2.16, 4.319, 2.29], [2.16, 4.319, 2.29], [4.319, 4.319, 3.818], [0.0, 4.319, 3.818], [0.0, 2.16, 5.344], [0.0, 6.478, 5.344], [2.176, 6.479, 6.893], [-2.192, 6.455, 6.851], [-2.077, 4.339, 8.397], [2.349, 4.282, 8.438], [0.144, 8.293, 9.624], [-0.24, 5.626, 10.006], [0.159, 2.109, 10.69], [1.898, 4.123, 10.876], [-2.724, 3.546, 11.541], [-0.63, 4.476, 12.404], [-1.548, 1.808, 12.787], [-0.017, 6.983, 13.084], [-3.226, 5.332, 13.088], [1.886, 3.508, 13.32], [0.939, 5.22, 14.939], [0.062, 2.688, 14.988], [3.53, 4.423, 15.063], [-2.499, 3.479, 15.098], [-1.615, 6.074, 15.164], [-3.385, 5.226, 17.121], [0.08, 6.932, 17.119], [-0.787, 4.341, 17.099], [-1.635, 1.772, 17.076], [1.797, 3.528, 17.113], [3.529, 4.394, 19.132], [-1.654, 6.088, 19.135], [-2.516, 3.469, 19.117], [0.927, 5.218, 19.122], [0.079, 2.652, 19.124], [1.761, 3.533, 21.124], [-3.39, 5.24, 21.145], [0.077, 6.946, 21.104], [-0.81, 4.333, 21.178], [-1.638, 1.799, 21.165]]}}, {"contact_face": "(311)", "contact_strains_percent": [3.4, -6.5], "area_angstrom2": 37.3, "formula": "As16In14Pt31", "electron_barrier_eV": -0.45, "hole_barrier_eV": 0.7, "interface_energy_J_per_m2": -0.17, "k_mesh": [4, 4, 1], "largest_force_eV_per_angstrom": 0.068, "relaxation_settled": true, "thickest_mixed_layer_angstrom": 0.2, "contact_atoms": 31, "contact_atoms_over_3.6_angstrom_from_the_semiconductors": 17, "structure_from_the_learned_potential": {"lattice_angstrom": [[4.319, 4.319, 0.0], [-4.319, 4.319, 0.0], [-0.738, 0.007, 35.14]], "species": ["Pt", "Pt", "Pt", "Pt", "Pt", "Pt", "Pt", "Pt", "Pt", "As", "As", "In", "In", "As", "As", "In", "In", "As", "As", "In", "In", "As", "As", "In", "In", "As", "As", "In", "In", "As", "As", "In", "In", "As", "As", "In", "In", "Pt", "As", "As", "Pt", "Pt", "Pt", "Pt", "Pt", "Pt", "Pt", "Pt", "Pt", "Pt", "Pt", "Pt", "Pt", "Pt", "Pt", "Pt", "Pt", "Pt", "Pt", "Pt", "Pt"], "cartesian_positions_angstrom": [[3.612, 3.92, -13.453], [0.707, 3.92, -13.456], [-2.16, 3.911, -13.456], [-2.158, 6.354, -12.258], [0.71, 6.263, -12.214], [-0.706, 1.946, -12.213], [-3.67, 4.347, -10.874], [-0.646, 4.347, -10.872], [2.16, 4.185, -10.363], [-2.157, 2.395, -10.308], [-2.157, 6.013, -9.889], [0.298, 4.3, -8.396], [4.027, 4.3, -8.397], [-0.011, 2.144, -6.884], [0.012, 6.463, -6.884], [-2.16, 2.16, -5.344], [2.16, 2.16, -5.344], [-2.16, 4.319, -3.818], [2.16, 4.319, -3.818], [4.319, 4.319, -2.29], [0.0, 4.319, -2.29], [0.0, 2.16, -0.764], [0.0, 6.478, -0.764], [-2.16, 2.16, 0.764], [2.16, 2.16, 0.764], [-2.16, 4.319, 2.29], [2.16, 4.319, 2.29], [4.319, 4.319, 3.818], [0.0, 4.319, 3.818], [0.0, 2.16, 5.344], [0.0, 6.478, 5.344], [2.145, 6.472, 6.856], [-2.146, 6.474, 6.854], [-2.157, 4.313, 8.4], [2.152, 4.312, 8.405], [0.0, 0.405, 9.856], [-0.005, 4.08, 9.912], [-0.018, 2.169, 11.708], [1.766, 6.499, 11.968], [-1.801, 6.498, 11.981], [-0.021, 4.822, 12.517], [-2.937, 4.424, 12.862], [2.885, 4.429, 12.866], [-1.431, 2.586, 14.177], [1.378, 2.583, 14.179], [-0.028, 6.872, 14.29], [-0.03, 0.646, 15.46], [-1.461, 4.942, 15.457], [1.409, 4.941, 15.454], [2.84, 3.02, 16.702], [-2.894, 3.02, 16.699], [-0.027, 3.025, 16.688], [-0.025, 5.398, 17.94], [2.865, 5.408, 17.947], [-2.916, 5.411, 17.941], [1.422, 3.465, 19.191], [-0.017, 7.781, 19.177], [-1.474, 3.466, 19.182], [-1.456, 5.851, 20.428], [1.418, 5.842, 20.424], [-0.024, 1.532, 20.434]]}, "structure_relaxed_in_r2scan": {"lattice_angstrom": [[4.319, 4.319, 0.0], [-4.319, 4.319, 0.0], [-0.769, -0.019, 35.139]], "species": ["Pt", "Pt", "Pt", "Pt", "Pt", "Pt", "Pt", "Pt", "Pt", "As", "As", "In", "In", "As", "As", "In", "In", "As", "As", "In", "In", "As", "As", "In", "In", "As", "As", "In", "In", "As", "As", "In", "In", "As", "As", "In", "In", "Pt", "As", "As", "Pt", "Pt", "Pt", "Pt", "Pt", "Pt", "Pt", "Pt", "Pt", "Pt", "Pt", "Pt", "Pt", "Pt", "Pt", "Pt", "Pt", "Pt", "Pt", "Pt", "Pt"], "cartesian_positions_angstrom": [[3.579, 3.923, -13.439], [0.74, 3.926, -13.45], [-2.154, 3.898, -13.469], [-2.16, 6.316, -12.255], [0.705, 6.274, -12.237], [-0.708, 1.959, -12.241], [-3.684, 4.362, -10.908], [-0.638, 4.353, -10.901], [2.158, 4.163, -10.345], [-2.162, 2.381, -10.314], [-2.158, 6.0, -9.866], [0.293, 4.301, -8.407], [4.026, 4.299, -8.411], [-0.011, 2.142, -6.878], [0.012, 6.463, -6.876], [-2.16, 2.16, -5.344], [2.16, 2.16, -5.344], [-2.16, 4.319, -3.818], [2.16, 4.319, -3.818], [4.319, 4.319, -2.29], [0.0, 4.319, -2.29], [0.0, 2.16, -0.764], [0.0, 6.478, -0.764], [-2.16, 2.16, 0.764], [2.16, 2.16, 0.764], [-2.16, 4.319, 2.29], [2.16, 4.319, 2.29], [4.319, 4.319, 3.818], [0.0, 4.319, 3.818], [0.0, 2.16, 5.344], [0.0, 6.478, 5.344], [2.154, 6.474, 6.866], [-2.155, 6.474, 6.866], [-2.186, 4.315, 8.4], [2.171, 4.315, 8.399], [-0.01, 0.326, 9.956], [-0.008, 4.063, 9.879], [-0.005, 2.215, 11.716], [1.785, 6.522, 11.95], [-1.798, 6.524, 11.964], [-0.011, 4.878, 12.488], [-2.912, 4.428, 12.89], [2.895, 4.435, 12.881], [-1.406, 2.598, 14.182], [1.38, 2.595, 14.18], [-0.015, 6.882, 14.262], [-0.032, 0.644, 15.431], [-1.446, 4.958, 15.442], [1.423, 4.954, 15.433], [2.849, 3.018, 16.706], [-2.896, 3.02, 16.684], [-0.018, 3.02, 16.669], [-0.018, 5.393, 17.928], [2.872, 5.405, 17.94], [-2.926, 5.392, 17.93], [1.411, 3.448, 19.156], [-0.032, 7.769, 19.19], [-1.465, 3.465, 19.174], [-1.482, 5.837, 20.444], [1.409, 5.825, 20.407], [-0.032, 1.517, 20.457]]}}], "notes_on_the_results": {"notes": ["in cells 1, 2 and 3 the two interfaces together are rich in the semiconductor's anions, as the search could choose among a face's endings and add atoms; a real contact with fewer to draw on could have another barrier", "at electron barriers under 0.11 eV the Fermi level is inside r²SCAN's own conduction band, whose electrons may hold the barrier up", "in 2 of its 3 cells the two crystals have mixed, so the interface isn't abrupt: the barrier there is that of the mixed layer found, and not of the contact's own crystal and face, and the interface energy includes the heat of that reaction, as far as this thin cell and short search let it go", "the search could add or remove atoms at the chemical potentials given, as if from a reservoir, and the interface energy includes what that gained; had the two crystals been their only source, with pure elements left over, the same cells would give 0.06 J/m², or less if those elements reacted in turn"]}, "run_times": ["structure search with the learned potential PET-MAD, 3 runs (61 to 129 atoms): 410 to 1,471 s each on 16 vCPUs (AMD EPYC).", "r²SCAN relaxation in our DFT code, 3 runs (61 to 129 atoms): 38 to 205 s each on 16 vCPUs (AMD EPYC, Intel Xeon).", "r²SCAN single point in our DFT code (129 atoms): 227 s on 60 vCPUs (AMD EPYC).", "r²SCAN single point in our DFT code, 2 runs (61 to 68 atoms): 56 to 59 s each on 16 vCPUs (AMD EPYC)."]}